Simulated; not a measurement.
{"title": "On MgF₂(110), Sn(acac)₂ hands one acac to one Mg atom, and leaves with one of the surface's halogen atoms", "sort": "barrier of a ligand exchange", "process": "A model of a step in thermal atomic layer etching. Materials and reagents are varied systematically, so this pair needn't be a known or workable etch.", "equation": "F* + Sn(acac)₂ → acac* + SnF(acac)", "notation": "A star marks what is bound to the surface. Each gas is the one written molecule, though some would condense or form dimers, as those of Al and Ga do strongly. acac is acetylacetonate.", "surface": "MgF₂(110). The reacting atom is one of the top Mg atoms, chosen for its low coordination. It starts with 5 F as neighbours, of which no F is terminal. Only paths that hand the ligand to that atom were searched.", "series": [{"series": "On fluorides and fluorinated surfaces, Sn(acac)₂ hands one acac to a metal atom, and leaves with one of the surface's halogen atoms", "what_changes": "the surface", "here": "MgF₂(110)"}, {"series": "On the (110) face of a rutile difluoride, Sn(acac)₂ hands one acac to a metal atom, and leaves with one of the surface's halogen atoms", "what_changes": "the compound", "here": "MgF₂"}, {"series": "On MgF₂(110), a reagent hands one acac to one Mg atom, and leaves with one of the surface's halogen atoms", "what_changes": "the reagent", "here": "Sn(acac)₂"}], "method": {"slab": "The slab was cut from the crystal, at r²SCAN+rVV10's lattice, as a stoichiometric and nonpolar one whose ending the learned potential PET-MAD chose. Both its sides were relaxed in r²SCAN+rVV10 before its lowest atoms were held. For this record DFT relaxed all but the 40 held atoms of the slab's 144 (Mg₄₈F₉₆), in a periodic cell of 13.02 by 13.78 Å at 62° (1.58 nm²) that is 27.5 Å high.", "dft": "Plane-wave PAW DFT, with a cutoff of 570 eV (around which the plane waves fade out), the Γ point alone, Gaussian smearing of 0.02 eV and a dipole correction. Each gas is one molecule in a box, at the same cutoff. Structures were converged on r²SCAN+rVV10's own forces, to 0.03 eV/Å unless a doubt says otherwise, by our optimiser, in which a learned potential only chooses the next point. Each energy is then a single point with a search for lower electronic states, magnetic ones included. The values in HSE06-D3(BJ), rev-vdW-DF2, RPBE and ωB97M-V are such single points on r²SCAN+rVV10's structures, and not those methods' own minima or saddles. RPBE has no dispersion term, so can put a state that dispersion binds, as it does a large adsorbed molecule, far too high.", "search": "Paths were searched with the potential PET-MAD (PET-MAD-S 1.6, learned from r²SCAN without spin), with D3(BJ) added. From 64 choices of reacting atoms it relaxed 413 poses with the bonds half made, tried to climb from 83 of them to saddles, and drove the bonds from 30 other starts, and found 26 paths, repeats included. The choices were of these sorts: Sn goes to a bridging F that isn't bonded to that Mg atom; Sn goes to a bridging F of the same Mg atom. One of the lowest paths was then tried in the DFT run that was kept. Each saddle has a negative curvature in DFT, and was followed down on both sides. A lower path, or another reaction altogether, may exist. Any barrier between the gas and the path's start wasn't searched for in DFT. Where a path's products lie above its saddle, it was ranked mostly by their energy in the potential. The potential also searched for deeper bound states, from about 30 starts in which the ligand had already passed.", "zero_point_terms": "They are harmonic, from the vibrations of 7 atoms at and around the reacting bonds, with all the others held. None is given for a value whose free molecule isn't wholly among those atoms.", "warnings": "The optimiser's points go through the program's interface for dynamics, which can warn of a trajectory's energy whenever the search jumps to an unrelated structure. A real change of electronic state at a given structure shows against its single point, and is then listed as a doubt."}, "known_errors": ["This sort missed our check against the temperatures at which chlorosilanes begin to exchange Cl for F on fluoride powders, which tests only an order. Over 14 cases, the path's highest point over the free reagent in r²SCAN+rVV10 put 16 of 22 like pairs (73%) in the measured order, where the mark was 75% and chance gives 50%. No other reagent or sort of surface was tested. Si(CH₃)₄, which doesn't react, lay above SiCl₄ on 5 of the 5 fluorides that have both values, where the mark was 5 of 6. No single step's measured barrier was found.", "A search with twice the effort and another seed led DFT to a highest saddle or a product over 0.1 eV lower in 8 of 28 repeated cases (by up to 1.19 eV), and to another sort of outcome in 3. On bare oxides alone, it found a lower one in 4 of 7. A finer k-mesh changed 14 cases' energies by 0.003 eV on average (0.4% of their mean size), and by at most 0.01.", "Molecules and crystals passed our check of the changes between like cases, against measured or tabulated enthalpies, which include the vibrations that these energies lack. r²SCAN+rVV10's mean errors, with their shares of the enthalpies' mean size, were 0.17 eV (5%) for 19 sublimations of halides, 0.10 eV (9%) for 13 gaseous dimers and adducts, 0.31 eV (33%) for 9 gas reactions that each exchange two to four F for Cl (half of it from InF₃ alone) and 0.33 eV (35%) for 4 reactions that form gaseous acetylacetonates. In the first two groups its values mostly lie above the enthalpies. On r²SCAN+rVV10's structures the four shares were 4, 8, 50 and 52% in HSE06-D3(BJ); 11, 10, 39 and 46% in rev-vdW-DF2; 43, 42, 41 and 53% in RPBE; 4, 5, 35 and 24% in ωB97M-V.", "Energies are electronic ones, extrapolated to no smearing, with no zero-point, thermal or entropy terms and no spin–orbit coupling. They hold for this slab and coverage, and the slab's size wasn't varied for this case."], "doubts": ["Some of these results are doubtful; see the notes after them."], "reacting_bonds": {"site_and_mechanism": "Sn goes to a bridging F that isn't bonded to that Mg atom", "bonds_to_form": ["O160–Mg47", "Sn145–F133"], "bonds_to_break": ["Sn145–O160", "Sn145–O166"], "bonds_free_to_break_or_stay": ["F133–Mg34", "F133–Mg36"]}, "outcome": "Three saddles were found on the path. This path's largest rise is from intermediate 1 to the products apart. Off this path, a larger rise is the leaving molecule's desorption (with any later settling of the surface), after the exchange, from the most strongly bound state that a separate search found.", "values": [{"quantity": "barrier", "definition": "The energy of saddle 3 less that of intermediate 1. It's the path's largest rise from a minimum to a later saddle.", "eV": {"r²SCAN+rVV10": 0.92, "HSE06-D3(BJ)": 0.89, "rev-vdW-DF2": 0.84, "RPBE": 0.8, "ωB97M-V": 0.9}, "agreement": "The slab's 4 methods with dispersion span 0.08 eV, or 9% of r²SCAN+rVV10's value.", "zero_point_term_to_add_eV": {"r²SCAN+rVV10": 0.0}}, {"quantity": "saddle's energy from the gas", "definition": "The energy of saddle 3 less that of the reactants apart. It's negative where the saddle lies below the gas's level.", "eV": {"r²SCAN+rVV10": -0.93, "HSE06-D3(BJ)": -0.93, "rev-vdW-DF2": -0.57, "RPBE": 1.36, "ωB97M-V": -0.96}, "agreement": "The slab's 4 methods with dispersion agree on the sign, and span 0.39 eV, or 42% of r²SCAN+rVV10's value. RPBE, without dispersion, has the opposite sign to r²SCAN+rVV10."}, {"quantity": "reverse barrier", "definition": "The energy of saddle 1 less that of intermediate 1. It's the largest such rise on the way back from the path's end.", "eV": {"r²SCAN+rVV10": 0.45, "HSE06-D3(BJ)": 0.37, "rev-vdW-DF2": 0.37, "RPBE": 0.11, "ωB97M-V": 0.45}, "agreement": "The slab's 4 methods with dispersion span 0.08 eV, or 18% of r²SCAN+rVV10's value.", "zero_point_term_to_add_eV": {"r²SCAN+rVV10": -0.01}}, {"quantity": "largest rise", "definition": "Each method's own largest rise from one state to a later one, between the reactants and the products, among the path's states that it calculated. In r²SCAN+rVV10 it's from intermediate 1 to the products apart.", "eV": {"r²SCAN+rVV10": 1.28, "HSE06-D3(BJ)": 1.14, "rev-vdW-DF2": 0.92, "RPBE": 1.55, "ωB97M-V": 1.26}, "agreement": "The slab's 4 methods with dispersion span 0.36 eV, or 28% of r²SCAN+rVV10's value."}, {"quantity": "adsorption energy", "definition": "The energy of the path's start less that of the reactants apart. It's negative where the gas binds. That state is a chemically bound adduct, with Sn145–F132 formed. Only places near the reacting sites were searched.", "eV": {"r²SCAN+rVV10": -1.45, "HSE06-D3(BJ)": -1.49, "rev-vdW-DF2": -1.09, "RPBE": 0.57, "ωB97M-V": -1.43}, "agreement": "The slab's 4 methods with dispersion agree on the sign, and span 0.40 eV, or 28% of r²SCAN+rVV10's value. RPBE, without dispersion, has the opposite sign to r²SCAN+rVV10."}, {"quantity": "reaction energy", "definition": "The energy of the products apart less that of the reactants apart. It's negative where the step releases energy. The surface after was relaxed from this path's end, and may not be in its lowest form.", "eV": {"r²SCAN+rVV10": -0.58, "HSE06-D3(BJ)": -0.68, "rev-vdW-DF2": -0.48, "RPBE": -0.18, "ωB97M-V": -0.59}, "agreement": "The slab's 4 methods with dispersion agree on the sign, and span 0.20 eV, or 34% of r²SCAN+rVV10's value. RPBE, without dispersion, has the same sign as r²SCAN+rVV10."}, {"quantity": "reaction energy before anything leaves", "definition": "The energy of the path's end less that of the reactants apart.", "eV": {"r²SCAN+rVV10": -1.03, "HSE06-D3(BJ)": -0.95, "rev-vdW-DF2": -0.58, "RPBE": 1.55, "ωB97M-V": -1.02}, "agreement": "The slab's 4 methods with dispersion agree on the sign, and span 0.45 eV, or 44% of r²SCAN+rVV10's value. RPBE, without dispersion, has the opposite sign to r²SCAN+rVV10."}, {"quantity": "desorption energy of what leaves", "definition": "The energy of the products apart less that of the path's end. It includes the surface's relaxation afterwards, and no barrier to it was searched for.", "eV": {"r²SCAN+rVV10": 0.45, "HSE06-D3(BJ)": 0.27, "rev-vdW-DF2": 0.09, "RPBE": -1.73, "ωB97M-V": 0.42}, "agreement": "The slab's 4 methods with dispersion agree on the sign, and span 0.36 eV, or 80% of r²SCAN+rVV10's value. RPBE, without dispersion, has the opposite sign to r²SCAN+rVV10."}, {"quantity": "energy of the deepest bound state that a separate search found", "definition": "From the reactants apart. The potential proposed it, and DFT relaxed it. The way into it wasn't calculated. In it the exchange is done, and the molecule that is to leave is still adsorbed. It has the bonds Mg24–Sn145 3.48, Mg27–O146 2.13, Mg34–O166 2.03, Mg36–O166 2.05, Mg47–O160 1.95, Mg48–F133 1.94, F133–Sn145 2.03, Sn145–O146 2.24 and Sn145–O152 2.24 Å.", "eV": {"r²SCAN+rVV10": -2.87, "HSE06-D3(BJ)": -2.9, "rev-vdW-DF2": -2.43, "RPBE": -0.63, "ωB97M-V": -2.88}, "agreement": "The slab's 4 methods with dispersion agree on the sign, and span 0.47 eV, or 16% of r²SCAN+rVV10's value. RPBE, without dispersion, has the same sign as r²SCAN+rVV10."}, {"quantity": "rise from that state", "definition": "The energy of the leaving gas and the surface after the step, less that state's. It is the leaving molecule's desorption (with any later settling of the surface), after the exchange, from the most strongly bound state that a separate search found. It matters only if the molecule reaches that state. The other values count from the path's own states.", "eV": {"r²SCAN+rVV10": 2.29, "HSE06-D3(BJ)": 2.22, "rev-vdW-DF2": 1.95, "RPBE": 0.45, "ωB97M-V": 2.28}, "agreement": "The slab's 4 methods with dispersion span 0.34 eV, or 15% of r²SCAN+rVV10's value."}], "notes": ["The potential also found a route to the products apart with no saddle, whose top it puts at -0.6 eV, so the gas may be able to leave without crossing this one.", "No rate is given, since the barrier or the vibrations that were calculated don't support one."], "states": {"about": "All of these are r²SCAN+rVV10's, unless a key names another method. An atom's number is its place in the cell, and a bonded neighbour is any atom within about 1.3 times the sum of the covalent radii, which at a saddle can be a mere contact. Energies count from the surface before the step, with any arriving gas far away. An imaginary wavenumber is from DFT's curvature along a direction that the optimiser's model gave, so its size is a lower limit. A slab's gap and edges are those of the whole thin slab at its k-points, surface states and underside included, so they aren't the material's own. Where a molecule has no bound empty level, its LUMO is a state of its box. The dipole is the whole cell's, and is positive where its positive end is on top.", "in_order": [{"state": "the surface before the step", "is": "a minimum", "lengths_Å": {"F133–Mg34": 1.9, "F133–Mg36": 1.9}, "bonded_neighbours_Å": {"Mg34": "F132 1.90, F133 1.90, F118 2.03, F117 2.03, F116 2.08, F119 2.08", "Mg36": "F134 1.90, F133 1.90, F120 2.03, F121 2.03, F119 2.08, F122 2.08", "Mg47": "F111 1.91, F96 1.96, F128 1.96, F121 1.96, F118 1.96", "F133": "Mg34 1.90, Mg36 1.90"}, "bader_charges_e": {"Mg34": 1.79, "Mg36": 1.79, "Mg47": 1.8, "F133": -0.89}, "gap_eV": {"r²SCAN+rVV10": 6.8, "HSE06-D3(BJ)": 8.13}, "band_edges_from_the_vacuum_eV": {"r²SCAN+rVV10": {"highest_filled": -9.2, "lowest_empty": -2.39}, "HSE06-D3(BJ)": {"highest_filled": -10.34, "lowest_empty": -2.21}}, "dipole_e_Å": 0.0}, {"state": "the arriving gas", "is": "a molecule of SnC₁₀H₁₄O₄", "lengths_Å": {"Sn145–O160": 2.26, "Sn145–O166": 2.15}, "bonded_neighbours_Å": {"Sn145": "O152 2.15, O166 2.15, O146 2.26, O160 2.26", "O160": "C161 1.26, Sn145 2.26", "O166": "C164 1.28, Sn145 2.15"}, "bader_charges_e": {"Sn145": 1.45, "O160": -1.24, "O166": -1.25}, "homo_lumo_gap_eV": {"r²SCAN+rVV10": 3.75, "HSE06-D3(BJ)": 4.62}}, {"state": "the path's start", "is": "a minimum", "energy_eV": -1.45, "lengths_Å": {"O160–Mg47": 4.07, "Sn145–F133": 3.35, "Sn145–O160": 2.44, "Sn145–O166": 2.22, "F133–Mg34": 1.9, "F133–Mg36": 1.9}, "bonded_neighbours_Å": {"Mg34": "F133 1.90, F132 1.93, F118 2.00, F119 2.01, F117 2.02, F116 2.03", "Mg36": "F134 1.90, F133 1.90, F121 2.03, F120 2.03, F122 2.07, F119 2.08", "Mg47": "F111 1.91, F118 1.94, F128 1.95, F96 1.96, F121 1.97", "F133": "Mg36 1.90, Mg34 1.90", "Sn145": "O152 2.21, O166 2.22, O146 2.29, O160 2.44, F132 2.42", "O160": "C161 1.25, Sn145 2.44", "O166": "C164 1.26, Sn145 2.22"}, "bader_charges_e": {"Mg34": 1.79, "Mg36": 1.79, "Mg47": 1.8, "F133": -0.89, "Sn145": 1.52, "O160": -1.24, "O166": -1.23, "sum over the atoms from the gas": 0.05}, "gap_eV": {"r²SCAN+rVV10": 3.45, "HSE06-D3(BJ)": 4.37}, "dipole_e_Å": 0.55, "other_bonds_since_the_reactants": "Mg46–C163 and F132–Sn145 formed"}, {"state": "saddle 1", "is": "a saddle", "energy_eV": -1.4, "lengths_Å": {"O160–Mg47": 3.01, "Sn145–F133": 3.22, "Sn145–O160": 2.85, "Sn145–O166": 2.16, "F133–Mg34": 1.9, "F133–Mg36": 1.9}, "angles_deg": {"Sn145–O160–Mg47": 129, "O160–Sn145–F133": 60, "O166–Sn145–F133": 118, "Mg34–F133–Sn145": 85, "Mg36–F133–Sn145": 170}, "imaginary_wavenumber_per_cm": 58, "bonded_neighbours_Å": {"Mg34": "F133 1.90, F132 1.94, F118 1.98, F119 2.00, F116 2.03, F117 2.03", "Mg36": "F134 1.90, F133 1.90, F121 2.01, F120 2.02, F122 2.06, F119 2.09", "Mg47": "F118 1.95, F111 1.95, F128 1.96, F121 1.96, F96 1.98", "F133": "Mg36 1.90, Mg34 1.90", "Sn145": "O166 2.16, O152 2.22, O146 2.24, F132 2.36", "O160": "C161 1.24", "O166": "C164 1.27, Sn145 2.16"}, "bader_charges_e": {"Mg34": 1.79, "Mg36": 1.79, "Mg47": 1.8, "F133": -0.89, "Sn145": 1.52, "O160": -1.24, "O166": -1.25}, "gap_eV": {"r²SCAN+rVV10": 3.65, "HSE06-D3(BJ)": 4.53}, "dipole_e_Å": 0.71, "other_bonds_since_the_reactants": "Mg46–C163 and F132–Sn145 formed"}, {"state": "intermediate 1", "is": "a minimum", "energy_eV": -1.85, "lengths_Å": {"O160–Mg47": 2.02, "Sn145–F133": 2.53, "Sn145–O160": 4.65, "Sn145–O166": 2.12, "F133–Mg34": 1.94, "F133–Mg36": 1.95}, "bonded_neighbours_Å": {"Mg34": "F133 1.94, F118 1.96, F119 1.96, F116 1.97, F132 2.02, F117 2.03", "Mg36": "F134 1.90, F133 1.95, F121 2.00, F120 2.03, F122 2.04, F119 2.06", "Mg47": "F128 2.00, F121 2.00, F96 2.00, F118 2.01, F111 2.02, O160 2.02", "F133": "Mg34 1.94, Mg36 1.95, Sn145 2.53", "Sn145": "O166 2.12, O152 2.15, F132 2.28, F133 2.53", "O160": "C161 1.24, Mg47 2.02", "O166": "C164 1.28, Sn145 2.12"}, "bader_charges_e": {"Mg34": 1.79, "Mg36": 1.79, "Mg47": 1.79, "F133": -0.89, "Sn145": 1.53, "O160": -1.29, "O166": -1.26}, "gap_eV": {"r²SCAN+rVV10": 3.53, "HSE06-D3(BJ)": 4.36}, "dipole_e_Å": 1.19, "other_bonds_since_the_reactants": "Mg27–C148, Mg41–O146, Mg46–C163 and F132–Sn145 formed"}, {"state": "saddle 2", "is": "a saddle", "energy_eV": -1.51, "lengths_Å": {"O160–Mg47": 2.02, "Sn145–F133": 2.51, "Sn145–O160": 4.53, "Sn145–O166": 2.1, "F133–Mg34": 1.95, "F133–Mg36": 1.96}, "angles_deg": {"Sn145–O160–Mg47": 102, "O160–Sn145–F133": 56, "O166–Sn145–F133": 73, "Mg34–F133–Sn145": 111, "Mg36–F133–Sn145": 145}, "imaginary_wavenumber_per_cm": 29, "bonded_neighbours_Å": {"Mg34": "F132 1.91, F133 1.95, F118 1.97, F119 2.01, F116 2.01, F117 2.03", "Mg36": "F134 1.90, F133 1.96, F121 2.00, F120 2.03, F119 2.05, F122 2.05", "Mg47": "F118 1.99, F96 2.00, F121 2.00, F128 2.00, F111 2.02, O160 2.02", "F133": "Mg34 1.95, Mg36 1.96, Sn145 2.51", "Sn145": "O166 2.10, O152 2.20, O146 2.24, F133 2.51", "O160": "C161 1.24, Mg47 2.02", "O166": "C164 1.28, Sn145 2.10"}, "bader_charges_e": {"Mg34": 1.79, "Mg36": 1.79, "Mg47": 1.79, "F133": -0.89, "Sn145": 1.5, "O160": -1.29, "O166": -1.26}, "gap_eV": {"r²SCAN+rVV10": 3.48, "HSE06-D3(BJ)": 4.36}, "dipole_e_Å": 1.19, "other_bonds_since_the_reactants": "Mg46–C163 formed"}, {"state": "intermediate 2", "is": "a minimum", "energy_eV": -1.75, "lengths_Å": {"O160–Mg47": 2.04, "Sn145–F133": 2.34, "Sn145–O160": 3.39, "Sn145–O166": 2.11, "F133–Mg34": 1.97, "F133–Mg36": 1.97}, "other_bonds_since_the_reactants": "Mg46–C163 formed"}, {"state": "saddle 3", "is": "a saddle", "energy_eV": -0.93, "lengths_Å": {"O160–Mg47": 2.0, "Sn145–F133": 2.16, "Sn145–O160": 4.61, "Sn145–O166": 3.29, "F133–Mg34": 2.06, "F133–Mg36": 2.01}, "angles_deg": {"Sn145–O160–Mg47": 95, "O160–Sn145–F133": 51, "O166–Sn145–F133": 57, "Mg34–F133–Sn145": 148, "Mg36–F133–Sn145": 106}, "imaginary_wavenumber_per_cm": 31, "bonded_neighbours_Å": {"Mg34": "F132 1.89, F118 1.95, F117 2.01, F116 2.04, F119 2.06, F133 2.06", "Mg36": "F134 1.93, F122 1.97, F119 1.97, F121 1.97, F133 2.01, F120 2.05", "Mg47": "F128 1.99, F118 1.99, F96 2.00, F121 2.01, F111 2.03, O160 2.00", "F133": "Mg36 2.01, Mg34 2.06, Sn145 2.16", "Sn145": "O152 2.10, O146 2.20, F133 2.16", "O160": "C161 1.26, Mg47 2.00", "O166": "C164 1.23"}, "bader_charges_e": {"Mg34": 1.8, "Mg36": 1.79, "Mg47": 1.79, "F133": -0.84, "Sn145": 1.52, "O160": -1.31, "O166": -1.23}, "gap_eV": {"r²SCAN+rVV10": 2.28, "HSE06-D3(BJ)": 3.38}, "dipole_e_Å": 1.16, "other_bonds_since_the_reactants": "Mg46–C163 formed"}, {"state": "the path's end", "is": "a minimum", "energy_eV": -1.03, "lengths_Å": {"O160–Mg47": 1.99, "Sn145–F133": 2.17, "Sn145–O160": 5.29, "Sn145–O166": 4.02, "F133–Mg34": 2.17, "F133–Mg36": 1.99}, "bonded_neighbours_Å": {"Mg34": "F132 1.89, F118 1.96, F117 2.00, F119 2.07, F116 2.10, F133 2.17", "Mg36": "F119 1.94, F122 1.95, F134 1.95, F121 1.96, F133 1.99, F120 2.09", "Mg47": "F128 1.98, F118 1.99, F96 2.00, F121 2.02, F111 2.03, O160 1.99", "F133": "Mg36 1.99, Mg34 2.17, Sn145 2.17", "Sn145": "O152 2.10, O146 2.21, F133 2.17, F134 2.52", "O160": "C161 1.25, Mg47 1.99", "O166": "C164 1.23"}, "bader_charges_e": {"Mg34": 1.8, "Mg36": 1.79, "Mg47": 1.79, "F133": -0.84, "Sn145": 1.51, "O160": -1.31, "O166": -1.22}, "gap_eV": {"r²SCAN+rVV10": 2.22, "HSE06-D3(BJ)": 3.31}, "dipole_e_Å": 1.14, "other_bonds_since_the_reactants": "Mg42–O146, Mg46–C163 and F134–Sn145 formed"}, {"state": "the surface after the step", "is": "a minimum", "lengths_Å": {"O160–Mg47": 1.94}, "bonded_neighbours_Å": {"Mg34": "F132 1.90, F118 1.97, F119 2.03, F116 2.03, F117 2.04, O166 2.03", "Mg36": "F134 1.90, F121 1.98, F119 2.03, F122 2.03, F120 2.04, O166 2.03", "Mg47": "O160 1.94, F96 2.01, F128 2.01, F111 2.02, F118 2.02, F121 2.02", "O160": "C161 1.25, Mg47 1.94", "O166": "C164 1.30, Mg34 2.03, Mg36 2.03"}, "bader_charges_e": {"Mg34": 1.79, "Mg36": 1.79, "Mg47": 1.8, "O160": -1.32, "O166": -1.39}, "gap_eV": {"r²SCAN+rVV10": 3.87, "HSE06-D3(BJ)": 4.7}, "band_edges_from_the_vacuum_eV": {"r²SCAN+rVV10": {"highest_filled": -6.35, "lowest_empty": -2.48}, "HSE06-D3(BJ)": {"highest_filled": -6.82, "lowest_empty": -2.12}}, "dipole_e_Å": 0.66, "other_bonds_since_the_reactants": "Mg34–O166 and Mg36–O166 formed"}, {"state": "the leaving gas", "is": "a molecule of SnC₅H₇O₂F", "lengths_Å": {"Sn145–F133": 1.96}, "bonded_neighbours_Å": {"F133": "Sn145 1.96", "Sn145": "F133 1.96, O146 2.13, O152 2.13"}, "bader_charges_e": {"F133": -0.76, "Sn145": 1.44}, "homo_lumo_gap_eV": {"r²SCAN+rVV10": 3.84, "HSE06-D3(BJ)": 4.66}}]}, "structures": {"about": "Positions in Å of the reacting groups and the atoms that hold them, with the vacuum along +z. The minima and saddles are r²SCAN+rVV10's. The slab is periodic in its plane, so two bonded atoms may be printed a cell apart.", "the path's start": "Mg34 6.50 1.56 13.79; Mg36 6.51 4.57 13.94; Mg42 9.76 3.03 13.72; Mg46 3.26 0.00 13.89; Mg47 3.25 3.04 13.71; F96 2.02 4.56 13.91; F111 3.25 3.06 11.80; F116 6.52 0.01 12.49; F117 8.52 1.52 13.87; F118 4.50 1.55 13.84; F119 6.51 3.08 12.48; F120 8.53 4.55 13.90; F121 4.48 4.55 13.92; F122 6.50 6.08 12.53; F128 2.01 1.54 13.87; F132 6.48 0.05 14.99; F133 6.53 3.01 15.03; F134 6.52 6.08 15.08; Sn145 6.80 0.59 17.32; O146 8.34 -1.00 16.74; C147 8.60 -2.08 17.36; C148 9.46 -3.06 16.61; C149 8.14 -2.44 18.63; C150 7.35 -1.66 19.49; C151 6.98 -2.22 20.84; O152 6.91 -0.50 19.25; H153 10.30 -2.53 16.14; H154 8.80 -3.54 15.88; H155 9.88 -3.85 17.25; H156 8.45 -3.41 18.99; H157 5.90 -2.33 20.88; H158 7.26 -1.50 21.61; H159 7.45 -3.18 21.04; O160 4.59 1.62 17.28; C161 3.49 1.19 16.88; C162 2.31 2.13 16.97; C163 3.26 -0.13 16.40; C164 4.15 -1.19 16.70; C165 3.66 -2.61 16.56; O166 5.33 -1.08 17.12; H167 2.57 3.11 16.54; H168 2.11 2.32 18.02; H169 1.41 1.75 16.50; H170 2.22 -0.41 16.23; H171 3.57 -3.05 17.56; H172 4.43 -3.20 16.05; H173 2.66 -2.67 16.11", "saddle 1": "Mg34 6.50 1.56 13.75; Mg36 6.53 4.58 13.93; Mg42 9.78 3.04 13.71; Mg46 3.24 -0.01 13.87; Mg47 3.31 3.02 13.79; F96 2.05 4.54 13.96; F111 3.25 3.07 11.84; F116 6.56 -0.01 12.48; F117 8.53 1.52 13.87; F118 4.52 1.50 13.71; F119 6.54 3.09 12.46; F120 8.55 4.56 13.91; F121 4.51 4.57 13.91; F122 6.52 6.09 12.52; F128 2.02 1.56 13.90; F132 6.47 0.06 14.98; F133 6.55 3.00 15.00; F134 6.54 6.08 15.08; Sn145 6.60 0.71 17.25; O146 8.23 -0.75 16.80; C147 8.50 -1.84 17.42; C148 9.40 -2.80 16.68; C149 8.04 -2.21 18.68; C150 7.22 -1.43 19.51; C151 6.85 -1.96 20.87; O152 6.76 -0.28 19.23; H153 10.22 -2.26 16.20; H154 8.75 -3.30 15.95; H155 9.82 -3.57 17.33; H156 8.35 -3.17 19.05; H157 5.77 -2.13 20.89; H158 7.07 -1.20 21.62; H159 7.36 -2.89 21.12; O160 4.13 1.90 16.47; C161 3.08 1.25 16.63; C162 1.84 1.93 17.14; C163 2.99 -0.17 16.36; C164 3.98 -1.11 16.67; C165 3.62 -2.57 16.56; O166 5.15 -0.89 17.11; H167 1.83 2.99 16.88; H168 1.87 1.85 18.23; H169 0.93 1.45 16.79; H170 1.98 -0.56 16.29; H171 3.59 -3.01 17.56; H172 4.44 -3.09 16.05; H173 2.64 -2.74 16.11", "saddle 2": "Mg34 6.49 1.51 13.74; Mg36 6.51 4.57 13.90; Mg42 9.79 3.04 13.69; Mg46 3.25 0.02 13.88; Mg47 3.24 3.03 13.91; F96 2.00 4.59 13.83; F111 3.27 3.07 11.88; F116 6.53 -0.05 12.45; F117 8.52 1.55 13.80; F118 4.52 1.51 13.77; F119 6.52 3.08 12.49; F120 8.54 4.55 13.91; F121 4.51 4.57 13.93; F122 6.52 6.09 12.52; F128 1.96 1.49 13.71; F132 6.60 0.03 14.96; F133 6.60 2.96 15.03; F134 6.55 6.06 15.08; Sn145 7.23 2.10 17.29; O146 8.69 0.48 16.76; C147 9.11 -0.46 17.52; C148 10.14 -1.36 16.90; C149 8.67 -0.76 18.81; C150 7.67 -0.10 19.53; C151 7.29 -0.61 20.89; O152 7.01 0.91 19.13; H153 10.89 -0.78 16.35; H154 9.62 -2.02 16.20; H155 10.65 -1.98 17.63; H156 9.14 -1.60 19.29; H157 6.25 -0.94 20.87; H158 7.34 0.21 21.61; H159 7.92 -1.43 21.22; O160 2.98 2.80 15.90; C161 2.53 1.80 16.48; C162 1.31 1.91 17.34; C163 3.18 0.50 16.44; C164 4.53 0.40 16.82; C165 5.06 -0.93 17.27; O166 5.27 1.44 16.90; H167 0.88 2.91 17.27; H168 1.59 1.67 18.37; H169 0.58 1.17 17.01; H170 2.56 -0.35 16.72; H171 5.08 -0.92 18.37; H172 6.08 -1.07 16.92; H173 4.45 -1.76 16.94", "saddle 3": "Mg34 6.50 1.47 13.85; Mg36 6.47 4.61 13.70; Mg42 9.76 3.03 13.85; Mg46 3.26 0.04 13.95; Mg47 3.24 3.03 13.90; F96 1.99 4.59 13.82; F111 3.28 3.07 11.88; F116 6.54 -0.04 12.47; F117 8.51 1.51 13.84; F118 4.56 1.54 13.77; F119 6.54 3.04 12.51; F120 8.51 4.59 13.93; F121 4.50 4.59 13.86; F122 6.53 6.14 12.47; F128 1.97 1.51 13.67; F132 6.68 -0.03 14.99; F133 6.60 3.13 15.07; F134 6.50 6.02 15.01; Sn145 7.39 4.05 16.86; O146 9.11 2.79 16.34; C147 9.49 1.76 17.05; C148 10.85 1.22 16.78; C149 8.73 1.13 18.03; C150 7.60 1.62 18.68; C151 6.91 0.81 19.73; O152 7.16 2.81 18.54; H153 11.49 1.95 16.29; H154 10.83 0.33 16.14; H155 11.32 0.89 17.70; H156 9.13 0.19 18.40; H157 5.84 0.83 19.51; H158 7.05 1.29 20.70; H159 7.26 -0.22 19.76; O160 3.05 2.84 15.88; C161 2.61 1.80 16.43; C162 1.39 1.89 17.30; C163 3.26 0.52 16.33; C164 4.65 0.47 16.78; C165 5.12 -0.90 17.25; O166 5.40 1.44 16.90; H167 0.88 2.84 17.15; H168 1.72 1.80 18.34; H169 0.73 1.06 17.09; H170 2.67 -0.31 16.73; H171 4.69 -1.11 18.23; H172 6.21 -0.91 17.31; H173 4.80 -1.69 16.57", "the path's end": "Mg34 6.50 1.50 13.95; Mg36 6.43 4.61 13.65; Mg42 9.79 3.01 13.88; Mg46 3.23 0.04 13.94; Mg47 3.21 3.02 13.91; F96 1.97 4.59 13.82; F111 3.28 3.07 11.88; F116 6.51 -0.02 12.50; F117 8.50 1.52 13.80; F118 4.55 1.54 13.81; F119 6.51 3.02 12.54; F120 8.51 4.62 13.86; F121 4.48 4.58 13.87; F122 6.50 6.16 12.47; F128 1.95 1.51 13.63; F132 6.76 -0.05 15.00; F133 6.72 3.31 15.12; F134 6.48 6.00 15.01; Sn145 7.89 4.52 16.49; O146 9.32 2.90 16.05; C147 9.45 1.87 16.86; C148 10.72 1.08 16.72; C149 8.54 1.47 17.82; C150 7.39 2.13 18.29; C151 6.59 1.49 19.38; O152 7.05 3.32 17.99; H153 11.51 1.69 16.29; H154 10.60 0.21 16.07; H155 11.03 0.69 17.68; H156 8.78 0.54 18.32; H157 5.54 1.77 19.26; H158 6.94 1.88 20.34; H159 6.69 0.41 19.38; O160 2.93 2.81 15.87; C161 2.51 1.76 16.42; C162 1.32 1.85 17.33; C163 3.17 0.49 16.31; C164 4.57 0.46 16.69; C165 5.06 -0.87 17.24; O166 5.32 1.43 16.68; H167 0.78 2.78 17.17; H168 1.68 1.80 18.36; H169 0.67 0.99 17.17; H170 2.60 -0.34 16.73; H171 4.72 -0.98 18.28; H172 6.15 -0.90 17.21; H173 4.67 -1.72 16.68", "the deeper bound state": "Mg24 -0.02 7.60 13.79; Mg27 3.26 9.12 13.83; Mg34 6.51 1.48 13.87; Mg36 6.49 4.59 13.84; Mg47 3.31 3.03 13.85; Mg48 3.25 6.06 13.79; F96 2.00 4.52 13.72; F111 3.26 3.00 11.85; F116 6.53 -0.02 12.51; F117 8.55 1.54 13.94; F118 4.54 1.43 13.75; F119 6.59 3.02 12.55; F120 8.55 4.53 13.94; F121 4.54 4.59 13.67; F122 6.62 6.10 12.50; F128 2.03 1.48 13.88; F132 6.58 -0.01 15.08; F133 3.03 6.13 15.71; F134 6.55 6.05 15.06; Sn145 1.82 7.42 16.73; O146 3.04 9.12 15.95; C147 3.58 9.94 16.82; C148 3.55 11.41 16.49; C149 4.18 9.55 17.99; C150 4.35 8.21 18.43; C151 5.47 7.89 19.37; O152 3.61 7.25 18.07; H153 2.60 11.64 15.99; H154 4.43 11.68 15.90; H155 3.60 12.00 17.40; H156 4.70 10.32 18.55; H157 5.85 8.77 19.88; H158 6.28 7.47 18.76; H159 5.16 7.12 20.08; O160 3.52 3.07 15.79; C161 3.97 3.35 16.92; C162 2.99 3.72 18.00; C163 5.35 3.31 17.29; C164 6.43 3.13 16.46; C165 7.81 3.05 17.03; O166 6.37 3.03 15.16; H167 1.97 3.70 17.59; H168 3.22 4.72 18.37; H169 3.06 3.03 18.84; H170 5.56 3.46 18.34; H171 7.82 3.10 18.12; H172 8.41 3.88 16.64; H173 8.28 2.12 16.71"}, "notes_on_the_results": {"doubts": ["Off the path, the search met a minimum at -2.13 eV in r²SCAN+rVV10, in which bonds have already changed (Sn145–O160 parted). So there may be an easier way, and no value counts from it.", "In saddle 3 the molecule comes within 2.5 Å of its periodic image, so the values are those of a crowded layer.", "At saddle 3 none of the step's own bonds is clearly forming or breaking: each is either well beyond a bond's length or little changed by the unstable mode, in which Sn145 moves most. So it's either a very loose saddle or that of another motion on the way, such as a group's turning. Values that rest on it are this path's, and a better path may lie lower.", "The gas binds more strongly once one of its Sn–O bonds has opened, which the adsorption energy doesn't count."]}, "run_times": ["search for a molecule's low forms with the learned potential OrbMol-v2, 2 runs (16 to 29 atoms): 108 to 932 s each on 8 vCPUs (AMD EPYC).", "search for the step's paths with the learned potential PET-MAD and D3(BJ), 2 runs (173 atoms): 6,777 to 10,309 s each on 16 vCPUs (AMD EPYC).", "r²SCAN+rVV10 relaxation, with the learned potential PET-MAD choosing the steps, 16 runs (144 to 173 atoms): 34 to 1,037 s each on 16 vCPUs (AMD EPYC, AMD EPYC 9755, Intel Xeon, Intel Xeon 6975P-C, Intel Xeon Platinum 8259CL).", "r²SCAN+rVV10 single point, with a search for lower electronic states, 23 runs (144 to 173 atoms): 70 to 393 s each on 16 vCPUs (AMD EPYC, AMD EPYC 9755, Intel Xeon, Intel Xeon 6975P-C, Intel Xeon Platinum 8259CL).", "r²SCAN+rVV10 relaxation of a molecule in the DFT code, with the learned potential PET-MAD choosing the steps, 2 runs (29 atoms): 73 to 370 s each on 16 vCPUs (AMD EPYC).", "r²SCAN+rVV10 single point of a molecule in the DFT code, with a search for lower electronic states, 2 runs (29 atoms): 47 s each on 16 vCPUs (AMD EPYC).", "r²SCAN+rVV10 search for saddles and their ends in the DFT code, with the learned potential PET-MAD choosing the steps, 4 runs (173 atoms): 1,415 to 27,925 s each on 16 vCPUs (Intel Xeon, Intel Xeon 6975P-C, Intel Xeon Platinum 8259CL).", "search for the lowest product with the learned potential PET-MAD and D3(BJ) (173 atoms): 951 s on 16 vCPUs (AMD EPYC).", "r²SCAN+rVV10 relaxation of a molecule in the DFT code, with the learned potential PET-MAD choosing the steps, 3 runs (16 atoms): 56 to 204 s each on 8 vCPUs (AMD EPYC, AMD EPYC 9755, Intel Xeon).", "r²SCAN+rVV10 single point of a molecule in the DFT code, with a search for lower electronic states, 4 runs (16 atoms): 53 to 109 s each on 8 vCPUs (AMD EPYC, AMD EPYC 9755, Intel Xeon).", "rev-vdW-DF2 single point of a molecule in the DFT code, with a search for lower electronic states, 2 runs (29 atoms): 32 to 41 s each on 16 vCPUs (AMD EPYC).", "RPBE single point of a molecule in the DFT code, with a search for lower electronic states, 2 runs (29 atoms): 17 to 22 s each on 16 vCPUs (AMD EPYC, Intel Xeon).", "HSE06-D3(BJ) single point of a molecule in the DFT code, with a search for lower electronic states, 4 runs (16 to 29 atoms): 10 to 19 s each on one H200.", "ωB97M-V single point of a molecule in the DFT code, with a search for lower electronic states, 2 runs (16 to 29 atoms): 19 to 26 s each on one H100.", "rev-vdW-DF2 single point of a molecule in the DFT code, with a search for lower electronic states, 2 runs (16 atoms): 34 to 44 s each on 8 vCPUs (AMD EPYC).", "RPBE single point of a molecule in the DFT code, with a search for lower electronic states, 2 runs (16 atoms): 20 to 27 s each on 8 vCPUs (AMD EPYC).", "rev-vdW-DF2 single point, with a search for lower electronic states, 8 runs (144 to 173 atoms): 40 to 263 s each on 16 vCPUs (AMD EPYC, AMD EPYC 9755, Intel Xeon, Intel Xeon 6975P-C, Intel Xeon Platinum 8259CL).", "RPBE single point, with a search for lower electronic states, 8 runs (144 to 173 atoms): 31 to 143 s each on 16 vCPUs (AMD EPYC, AMD EPYC 9755, Intel Xeon, Intel Xeon 6975P-C).", "HSE06-D3(BJ) single point, with a search for lower electronic states, 2 runs (144 to 157 atoms): 340 to 545 s each on 16 vCPUs (AMD EPYC, Intel Xeon).", "ωB97M-V single point, with a search for lower electronic states, 2 runs (144 to 157 atoms): 1,637 to 3,882 s each on 16 vCPUs (Intel Xeon).", "HSE06-D3(BJ) single point, with a search for lower electronic states, 6 runs (144 to 173 atoms): 17 to 28 s each on one H100.", "ωB97M-V single point, with a search for lower electronic states, 5 runs (157 to 173 atoms): 39 to 63 s each on one H100.", "r²SCAN+rVV10 force constants by finite differences in the DFT code, 13 runs (29 to 173 atoms): 154 to 2,350 s each on 16 vCPUs (AMD EPYC, AMD EPYC 9755, Intel Xeon, Intel Xeon 6975P-C, Intel Xeon Platinum 8259CL).", "r²SCAN+rVV10 force constants by finite differences in the DFT code (16 atoms): 93 s on 8 vCPUs (Intel Xeon).", "rev-vdW-DF2 single points on 6 structures in the DFT code, with a search for lower electronic states (173 atoms): 1,512 s on 16 vCPUs (Intel Xeon Platinum 8259CL).", "RPBE single points on 6 structures in the DFT code, with a search for lower electronic states (173 atoms): 505 s on 16 vCPUs (Intel Xeon 6975P-C).", "HSE06-D3(BJ) single points on 6 structures in the DFT code, with a search for lower electronic states (173 atoms): 137 s on one H100.", "ωB97M-V single points on 6 structures in the DFT code, with a search for lower electronic states (173 atoms): 302 s on one H100.", "search for bound states with the learned potential PET-MAD and D3(BJ) (173 atoms): 431 s on 16 vCPUs (AMD EPYC).", "ωB97M-V single point, with a search for lower electronic states (144 atoms): 32 s on one H200.", "search for low forms with the learned potential PET-MAD and D3(BJ) (157 atoms): 1,245 s on 16 vCPUs (AMD EPYC).", "r²SCAN+rVV10 relaxation of a molecule in the DFT code, with the learned potential OrbMol-v2 choosing the steps, 2 runs (16 to 29 atoms): 28 to 823 s each on 16 vCPUs (AMD EPYC).", "ωB97M-V single point of a molecule in the DFT code, with a search for lower electronic states, 2 runs (16 to 29 atoms): 23 to 29 s each on one H200."]}